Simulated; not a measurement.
{"formula": "ScMnCoP2", "space_group": "I-4m2", "property": "plasma frequency and Fermi velocity", "method": {"name": "r²SCAN", "program": "The DFT code and BoltzTraP2 26.3.1", "known_error": "In our tests on 28 metals, its plasma frequencies missed the measured ones by 13% in the median and were mostly too high, most of all in the magnets Fe and FeSn, at 1.7 and 2.6 times the measured."}, "notes": ["BoltzTraP2 interpolated the bands from 278 irreducible k-points. The sums over the Fermi surface are at 300 K, without spin–orbit coupling. The plasma frequency is Drude's, unscreened. All electrons are taken to have one mean free path λ, which isn't calculated. Correlations that make electrons heavier are left out.", "The remaining notes are on the crystal's structure and ground state.", "r²SCAN puts the magnetic metals Cr, Fe and Co too low in energy beside many of their compounds, so one that has been made can seem unstable, most of all where that element is among its competing phases."], "structure": {"cell": {"a": 3.74, "c": 9.142}, "sites": [["Sc", "2a", 0, 0, 0], ["Mn", "2c", 0, 0.5, 0.25], ["Co", "2d", 0, 0.5, 0.75], ["P", "4e", 0, 0, 0.3735]], "relaxed_in": "r²SCAN", "starting_structure": "a calculated one from the Alexandria database"}, "values": {"plasma_frequency_eV": 3.8, "rms_fermi_velocity_1e5_m_per_s": 3.74, "resistivity_times_mean_free_path_1e-16_ohm_m2": 14.6, "lowest_plasma_frequency_eV": 3.33, "highest_plasma_frequency_eV": 4.6, "resistivity_times_mean_free_path_along_best_axis_1e-16_ohm_m2": 11.1, "resistivity_times_mean_free_path_along_worst_axis_1e-16_ohm_m2": 17.4}, "ground_state": {"method": "r²SCAN", "program": "dft", "energy_above_hull_meV_per_atom": 159, "magnetic_order": "none"}, "notes_on_the_results": {"notes": ["The plasma frequency is 3.33 eV in the ab plane and 4.60 along c, with a root mean square of 3.80. On their own k-mesh, these sums have 0.51 states per eV and atom at the Fermi level.", "The resistivity times λ is 17.4 × 10⁻¹⁶ Ω m² in the ab plane and 11.1 along c, with a harmonic mean of 14.6."]}, "run_times": {"this_property": ["r²SCAN single point with band energies, 3 runs (5 atoms, 864 k-points): from 11 s (bands at 108 k-points) to 20 s (bands at 320 k-points) on 4 vCPUs (AMD EPYC), summing to 47 s.", "BoltzTraP2, band interpolation and Boltzmann transport, 2 runs (5 atoms, 4 bands): 4 s (108 irreducible k-points) and 5 s (278 irreducible k-points) on 4 vCPUs (Intel Xeon).", "Together these used 3.7 vCPU-minutes."]}}